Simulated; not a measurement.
{"series": "the reactions of one O vacancy (at O231, a vacancy of O) in a stack of amorphous SiO₂ on amorphous InGaZnO₄, by the reagent", "what_changes": "the reagent", "about": "These values are gathered from the members' own records, and the series may have further members that aren't given here. A pair of members is compared in the methods that have both. The methods disagree on it if two put it in opposite orders, each by more than any stated margin, and it's otherwise too close to tell if one is within that margin. Signs are counted likewise. A percentage is null where the mean size is within the margin. Agreement between methods doesn't show that they're right.", "quantities": [{"quantity": "the barrier from the start, in eV", "methods_and_checks": [{"for": ["H that leaves", "a proton that strips its H"], "about": "Plane-wave PAW DFT, with waves that fade out about a cutoff of 510 eV and end at 561, the one k-point (¼, ¼, ¼) and 0.01 eV of Gaussian smearing. A learned potential proposed each route, and r²SCAN and HSE06 each relaxed its ends and its elastic band, unless a member's note says otherwise. The other hybrids are single points on HSE06's path, and the other functionals on r²SCAN's. Each member has its own lowest route, so the partner atoms can differ, as well as what the series changes. A route has a start and an end. Each is this route's own local minimum, with the reactants or the products side by side, and their lowest form can lie well under it. Against 10 measured activation energies of H₂'s reaction with dangling bonds and of the H's loss, with zero-point terms, HSE06 was 0.35 eV off on average (16% of their size). That missed our marks, but beat predicting no change between like cases. The others' mean misses were: HISS 0.36 eV (17%), r²SCAN 0.39 eV (18%). At the Si and Ge of a channel, its barriers counted from H₂ in the gas were on average 0.33 eV too low (21%), and its energies to free an H atom 0.48 eV too high (18%). Some of the measured barriers count from H₂ dissolved in the oxide, which could move that first error by 0.1 eV (6%) either way. Those are all in Si, SiGe, SiC or SiO₂, and no other material's, passivant's or step's energy was checked."}, {"for": ["H₂"], "about": "Plane-wave PAW DFT, with waves that fade out about a cutoff of 510 eV and end at 561, the one k-point (¼, ¼, ¼) and 0.01 eV of Gaussian smearing. A learned potential proposed each route, and r²SCAN and HSE06 each relaxed its ends and its elastic band, unless a member's note says otherwise. The other hybrids are single points on HSE06's path, and the other functionals on r²SCAN's. Each member has its own lowest route, so the partner atoms can differ, as well as what the series changes. A route has a start and an end. Each is this route's own local minimum, with the reactants or the products side by side, and their lowest form can lie well under it. A site alone was relaxed once from the clean stack's structure, with no search for lower forms. Against 10 measured activation energies of H₂'s reaction with dangling bonds and of the H's loss, with zero-point terms, HSE06 was 0.35 eV off on average (16% of their size). That missed our marks, but beat predicting no change between like cases. The others' mean misses were: HISS 0.36 eV (17%), r²SCAN 0.39 eV (18%). At the Si and Ge of a channel, its barriers counted from H₂ in the gas were on average 0.33 eV too low (21%), and its energies to free an H atom 0.48 eV too high (18%). Some of the measured barriers count from H₂ dissolved in the oxide, which could move that first error by 0.1 eV (6%) either way. Those are all in Si, SiGe, SiC or SiO₂, and no other material's, passivant's or step's energy was checked."}], "members": [{"member": "H that leaves", "note": "The step is H in the O vacancy → the vacancy + H on a nearby anion, in a cell of charge +1. The two paths differ in whether Zn44–O89 changes, so some of the functionals' spread may come from that.", "HSE06": 1.13, "HISS": 1.32, "r²SCAN": 1.09}, {"member": "H₂", "note": "The step is the O vacancy + H₂ → 2 H on its cations. In r²SCAN an atom over 5 Å away moves by over 0.4 Å between the ends, so the energies may include a change in the stack itself. In r²SCAN another route's start, with the reactants placed otherwise, lies 0.49 eV under this one's, so the barrier from there is that much higher.", "HSE06": 0.21, "HISS": 0.25, "r²SCAN": 0.09, "r²SCAN+rVV10": 0.07, "RPBE": 0.22}, {"member": "a proton that strips its H", "note": "The step is H in the O vacancy + H on a nearby anion → the vacancy + H₂, in a cell of charge +2. In r²SCAN another route's start, with the reactants placed otherwise, lies 0.47 eV under this one's, so the barrier from there is that much higher. The two paths differ in whether Zn60–O62 and Zn48–O125 change, so some of the functionals' spread may come from that.", "HSE06": 1.01, "HISS": 1.09, "r²SCAN": 0.91}], "agreement": {"margin": 0.05, "all methods": {"on_each_member's_sign": {"agree": 3, "disagree": 0}, "on_each_pair's_order": {"agree": 3, "disagree": 0}}, "HISS against HSE06": {"on_each_member's_sign": {"agree": 3, "disagree": 0}, "on_each_pair's_order": {"agree": 3, "disagree": 0}, "mean_difference": 0.103, "mean_absolute_difference_as_percent_of_the_mean_size": 13.2, "mean_absolute_difference_in_changes_between_members_as_percent_of_their_mean_size": 16.3}, "r²SCAN against HSE06": {"on_each_member's_sign": {"agree": 3, "disagree": 0}, "on_each_pair's_order": {"agree": 3, "disagree": 0}, "mean_difference": -0.0867, "mean_absolute_difference_as_percent_of_the_mean_size": 11.1, "mean_absolute_difference_in_changes_between_members_as_percent_of_their_mean_size": 8.7}}}, {"quantity": "the reverse barrier, in eV", "methods_and_checks": [{"for": ["H that leaves", "a proton that strips its H"], "about": "Plane-wave PAW DFT, with waves that fade out about a cutoff of 510 eV and end at 561, the one k-point (¼, ¼, ¼) and 0.01 eV of Gaussian smearing. A learned potential proposed each route, and r²SCAN and HSE06 each relaxed its ends and its elastic band, unless a member's note says otherwise. The other hybrids are single points on HSE06's path, and the other functionals on r²SCAN's. Each member has its own lowest route, so the partner atoms can differ, as well as what the series changes. A route has a start and an end. Each is this route's own local minimum, with the reactants or the products side by side, and their lowest form can lie well under it. Against 10 measured activation energies of H₂'s reaction with dangling bonds and of the H's loss, with zero-point terms, HSE06 was 0.35 eV off on average (16% of their size). That missed our marks, but beat predicting no change between like cases. The others' mean misses were: HISS 0.36 eV (17%), r²SCAN 0.39 eV (18%). At the Si and Ge of a channel, its barriers counted from H₂ in the gas were on average 0.33 eV too low (21%), and its energies to free an H atom 0.48 eV too high (18%). Some of the measured barriers count from H₂ dissolved in the oxide, which could move that first error by 0.1 eV (6%) either way. Those are all in Si, SiGe, SiC or SiO₂, and no other material's, passivant's or step's energy was checked."}, {"for": ["H₂"], "about": "Plane-wave PAW DFT, with waves that fade out about a cutoff of 510 eV and end at 561, the one k-point (¼, ¼, ¼) and 0.01 eV of Gaussian smearing. A learned potential proposed each route, and r²SCAN and HSE06 each relaxed its ends and its elastic band, unless a member's note says otherwise. The other hybrids are single points on HSE06's path, and the other functionals on r²SCAN's. Each member has its own lowest route, so the partner atoms can differ, as well as what the series changes. A route has a start and an end. Each is this route's own local minimum, with the reactants or the products side by side, and their lowest form can lie well under it. A site alone was relaxed once from the clean stack's structure, with no search for lower forms. Against 10 measured activation energies of H₂'s reaction with dangling bonds and of the H's loss, with zero-point terms, HSE06 was 0.35 eV off on average (16% of their size). That missed our marks, but beat predicting no change between like cases. The others' mean misses were: HISS 0.36 eV (17%), r²SCAN 0.39 eV (18%). At the Si and Ge of a channel, its barriers counted from H₂ in the gas were on average 0.33 eV too low (21%), and its energies to free an H atom 0.48 eV too high (18%). Some of the measured barriers count from H₂ dissolved in the oxide, which could move that first error by 0.1 eV (6%) either way. Those are all in Si, SiGe, SiC or SiO₂, and no other material's, passivant's or step's energy was checked."}], "members": [{"member": "H that leaves", "note": "The step is H in the O vacancy → the vacancy + H on a nearby anion, in a cell of charge +1. The two paths differ in whether Zn44–O89 changes, so some of the functionals' spread may come from that.", "HSE06": 1.05, "HISS": 1.11, "r²SCAN": 0.92}, {"member": "H₂", "note": "The step is the O vacancy + H₂ → 2 H on its cations. In r²SCAN an atom over 5 Å away moves by over 0.4 Å between the ends, so the energies may include a change in the stack itself. In r²SCAN another route's start, with the reactants placed otherwise, lies 0.49 eV under this one's, so the barrier from there is that much higher.", "HSE06": 1.32, "HISS": 1.56, "r²SCAN": 1.26, "r²SCAN+rVV10": 1.26, "RPBE": 0.95}, {"member": "a proton that strips its H", "note": "The step is H in the O vacancy + H on a nearby anion → the vacancy + H₂, in a cell of charge +2. In r²SCAN another route's start, with the reactants placed otherwise, lies 0.47 eV under this one's, so the barrier from there is that much higher. The two paths differ in whether Zn60–O62 and Zn48–O125 change, so some of the functionals' spread may come from that.", "HSE06": 0.41, "HISS": 0.45, "r²SCAN": 0.39}], "agreement": {"margin": 0.05, "all methods": {"on_each_member's_sign": {"agree": 3, "disagree": 0}, "on_each_pair's_order": {"agree": 3, "disagree": 0}}, "HISS against HSE06": {"on_each_member's_sign": {"agree": 3, "disagree": 0}, "on_each_pair's_order": {"agree": 3, "disagree": 0}, "mean_difference": 0.113, "mean_absolute_difference_as_percent_of_the_mean_size": 12.2, "mean_absolute_difference_in_changes_between_members_as_percent_of_their_mean_size": 22.0}, "r²SCAN against HSE06": {"on_each_member's_sign": {"agree": 3, "disagree": 0}, "on_each_pair's_order": {"agree": 3, "disagree": 0}, "mean_difference": -0.07, "mean_absolute_difference_as_percent_of_the_mean_size": 7.6, "mean_absolute_difference_in_changes_between_members_as_percent_of_their_mean_size": 12.1}}}, {"quantity": "the reaction energy, in eV", "methods_and_checks": [{"for": ["H that leaves", "a proton that strips its H"], "about": "Plane-wave PAW DFT, with waves that fade out about a cutoff of 510 eV and end at 561, the one k-point (¼, ¼, ¼) and 0.01 eV of Gaussian smearing. A learned potential proposed each route, and r²SCAN and HSE06 each relaxed its ends and its elastic band, unless a member's note says otherwise. The other hybrids are single points on HSE06's path, and the other functionals on r²SCAN's. Each member has its own lowest route, so the partner atoms can differ, as well as what the series changes. A route has a start and an end. Each is this route's own local minimum, with the reactants or the products side by side, and their lowest form can lie well under it. Against 10 measured activation energies of H₂'s reaction with dangling bonds and of the H's loss, with zero-point terms, HSE06 was 0.35 eV off on average (16% of their size). That missed our marks, but beat predicting no change between like cases. The others' mean misses were: HISS 0.36 eV (17%), r²SCAN 0.39 eV (18%). At the Si and Ge of a channel, its barriers counted from H₂ in the gas were on average 0.33 eV too low (21%), and its energies to free an H atom 0.48 eV too high (18%). Some of the measured barriers count from H₂ dissolved in the oxide, which could move that first error by 0.1 eV (6%) either way. Those are all in Si, SiGe, SiC or SiO₂, and no other material's, passivant's or step's energy was checked."}, {"for": ["H₂"], "about": "Plane-wave PAW DFT, with waves that fade out about a cutoff of 510 eV and end at 561, the one k-point (¼, ¼, ¼) and 0.01 eV of Gaussian smearing. A learned potential proposed each route, and r²SCAN and HSE06 each relaxed its ends and its elastic band, unless a member's note says otherwise. The other hybrids are single points on HSE06's path, and the other functionals on r²SCAN's. Each member has its own lowest route, so the partner atoms can differ, as well as what the series changes. A route has a start and an end. Each is this route's own local minimum, with the reactants or the products side by side, and their lowest form can lie well under it. A site alone was relaxed once from the clean stack's structure, with no search for lower forms. Against 10 measured activation energies of H₂'s reaction with dangling bonds and of the H's loss, with zero-point terms, HSE06 was 0.35 eV off on average (16% of their size). That missed our marks, but beat predicting no change between like cases. The others' mean misses were: HISS 0.36 eV (17%), r²SCAN 0.39 eV (18%). At the Si and Ge of a channel, its barriers counted from H₂ in the gas were on average 0.33 eV too low (21%), and its energies to free an H atom 0.48 eV too high (18%). Some of the measured barriers count from H₂ dissolved in the oxide, which could move that first error by 0.1 eV (6%) either way. Those are all in Si, SiGe, SiC or SiO₂, and no other material's, passivant's or step's energy was checked."}], "members": [{"member": "H that leaves", "note": "The step is H in the O vacancy → the vacancy + H on a nearby anion, in a cell of charge +1. The two paths differ in whether Zn44–O89 changes, so some of the functionals' spread may come from that.", "HSE06": 0.09, "HISS": 0.21, "r²SCAN": 0.18}, {"member": "H₂", "note": "The step is the O vacancy + H₂ → 2 H on its cations. In r²SCAN an atom over 5 Å away moves by over 0.4 Å between the ends, so the energies may include a change in the stack itself. In r²SCAN another route's start, with the reactants placed otherwise, lies 0.49 eV under this one's, so the barrier from there is that much higher.", "HSE06": -1.12, "HISS": -1.3, "r²SCAN": -1.16, "r²SCAN+rVV10": -1.19, "RPBE": -0.73}, {"member": "a proton that strips its H", "note": "The step is H in the O vacancy + H on a nearby anion → the vacancy + H₂, in a cell of charge +2. In r²SCAN another route's start, with the reactants placed otherwise, lies 0.47 eV under this one's, so the barrier from there is that much higher. The two paths differ in whether Zn60–O62 and Zn48–O125 change, so some of the functionals' spread may come from that.", "HSE06": 0.6, "HISS": 0.64, "r²SCAN": 0.52}], "agreement": {"margin": 0.05, "all methods": {"on_each_member's_sign": {"agree": 3, "disagree": 0}, "on_each_pair's_order": {"agree": 3, "disagree": 0}}, "HISS against HSE06": {"on_each_member's_sign": {"agree": 3, "disagree": 0}, "on_each_pair's_order": {"agree": 3, "disagree": 0}, "mean_difference": -0.00667, "mean_absolute_difference_as_percent_of_the_mean_size": 18.8, "mean_absolute_difference_in_changes_between_members_as_percent_of_their_mean_size": 17.4}, "r²SCAN against HSE06": {"on_each_member's_sign": {"agree": 3, "disagree": 0}, "on_each_pair's_order": {"agree": 3, "disagree": 0}, "mean_difference": -0.01, "mean_absolute_difference_as_percent_of_the_mean_size": 11.6, "mean_absolute_difference_in_changes_between_members_as_percent_of_their_mean_size": 9.9}}}]}